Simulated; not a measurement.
{"formula": "Cu2Al", "space_group": "Cmcm", "property": "Bader charges", "method": {"name": "r²SCAN, with Bader's analysis of the density", "program": "our DFT code", "known_error": "In our tests on over 100 crystals, our DFT code's and VASP's mean charges of an element differed by 0.01 e in the median, and by about 0.3 e at most, in perchlorates, where our DFT code's match a calculation with all the electrons."}, "notes": ["A Bader charge is not an oxidation state: in a salt it's usually smaller, and in an alloy it also counts how the atoms share the space.", "Our own script averages the atoms' charges, and gives any maximum of the density on a bond between two like atoms of a non-metal or metalloid to those atoms.", "Electrons between the atoms, as in an electride, count as an atom's unless the density has a maximum there."], "structure": {"cell": {"a": 7.974, "b": 4.365, "c": 4.246}, "sites": [["Cu", "8g", 0.1673, 0.1968, 0.25], ["Al", "4c", 0, 0.7058, 0.25]], "relaxed_in": "r²SCAN", "starting_structure": "a calculated one, made by putting other elements into a structure from the Materials Project or the Crystallography Open Database and relaxing it with the learned potential PET-OMat"}, "values": {"mean_charges_e": {"Cu": -0.77, "Al": 1.55}, "mean_basin_volumes_Å3": {"Cu": 14.7, "Al": 7.5}}, "ground_state": {"method": "r²SCAN", "program": "our DFT code", "energy_above_hull_meV_per_atom": 8, "magnetic_order": "none"}, "run_times": {"this_property": ["Our DFT code, r²SCAN single point with Bader charges (6 atoms, 1,152 k-points): 27 s on 4 vCPUs (AMD EPYC)."]}}